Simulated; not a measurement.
{"formula": "BaSr5", "space_group": "C2/m", "property": "orbital make-up of the electronic states", "method": {"name": "r²SCAN, with Löwdin's projections of the states", "program": "our DFT code", "known_error": "In our tests on 61 crystals, our DFT code and VASP agreed within 0.05 eV on a centre and 1 point on a share nine times in ten, but another choice of orbitals often changes a share by 10 to 60% of itself, and typically moves a centre by 0.1 eV, or by 0.3 for an early metal's d and 0.7 for a metal's p."}, "notes": ["Our DFT code projects the states on free atoms' orbitals, made orthogonal by Löwdin's method, and our own script averages over energy, so counts and shares are approximate."], "caution": "The crystal's structure or ground state is in some doubt; see the notes after the results.", "values": {"filled_shells": null, "shares_at_the_fermi_level_percent": null}, "structure": {"cell": {"a": 15.42, "b": 4.901, "c": 9.686, "beta": 108.32}, "sites": [["Ba", "2a", 0, 0, 0], ["Sr", "2c", 0, 0, 0.5], ["Sr", "4i", 0.3318, 0, 0.6607], ["Sr", "4i", 0.3299, 0, 0.1701]], "relaxed_in": "r²SCAN", "starting_structure": "a calculated one from the Alexandria database"}, "ground_state": {"method": "r²SCAN", "program": "our DFT code", "energy_above_hull_meV_per_atom": 0, "magnetic_order": "none"}, "notes_on_the_results": {"notes": ["A run for this analysis departs from the ground state's: the energy differs by over 25 meV per atom. So one of the two isn't converged, or they are in different states. For that reason its figures, which follow, don't count as the crystal's values. Filled states per atom, of the shells that this analysis covers, with their centre, and in brackets their mean energies around the 10% and the 90% mark: Ba 5p, 6.0 electrons at −14.65 eV (−14.69 to −14.61). Energies are from the Fermi level, and states are counted down to −17 eV. A shell may have gaps between its marks, and a little weight in a distant band can pull either one far out.", "A run for this analysis departs from the ground state's: the energy differs by over 25 meV per atom. So one of the two isn't converged, or they are in different states. For that reason its figures, which follow, don't count as the crystal's values. States at the Fermi level, per eV and per atom of each element: Ba 5d 0.598 and Sr 4d 0.405. So the states there are 20% Ba 5d, 68% Sr 4d and 12% in other orbitals. The d shells of Ba and Sr are wide enough to take in part of their neighbours' states, so their shares can be too high. All the states, of both spins, per eV and atom: 0.499 at the Fermi level. Below it they average 1.137 over 0.3 eV and 0.893 over 1.5 eV, and above it 1.845 and 1.777. Averaged over about 0.1 eV, the curve that gives those means has 1.283 at its own Fermi level, so the figures at the Fermi level depend much on how the states are smeared and sampled. Within 1.5 eV of the Fermi level, and averaged over about 0.1 eV, that density is highest (2.08) at +0.25 eV. It is lowest (0.53) at the lower end of that range.", "The remaining notes are on the crystal's structure and ground state.", "The crystal's relaxation moved far from the starting structure.", "No moments are counted, by the atomic spheres and the net moment, but the run that gives the ground state's energy is spin-polarised, which the real crystal may not be. Its spin density's absolute value adds up to 0.50 μB per atom. Other results here may be for a state without spin."]}, "run_times": {"this_property": ["Our DFT code, r²SCAN single point with density of states, 4 runs (6 atoms, 1,372-point k-mesh for the density of states, spin-polarised): from 3.1 min (256 k-points) to 5.4 min (864 k-points) on 16 vCPUs (AMD EPYC), summing to 16 min.", "Of these, the runs added for the analysis of the shells (methods run: r²SCAN) used 2.3 vCPU-hours.", "Of these, the runs added for the analysis of the Fermi level (methods run: r²SCAN) used 2.0 vCPU-hours.", "A calculation may also rest on runs that weren't added for it."]}}